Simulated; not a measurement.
{"formula": "Y3Fe2Ge7", "space_group": "Cmmm", "property": "magnetic ground state among collinear orders", "method": {"name": "r²SCAN", "program": "dft", "known_error": "On metals of V to Ni other than oxides and halides in our tests, it told rightly whether a magnet has a net moment or is an antiferromagnet in 82 of 96, made strong magnets' net moments 14% too large on average, and gave moments to 13 of 22 that have no magnetic order. Its competing phases and elements may have used any of our builds. Put on one zero, their energies agreed within 0.13 meV per atom in nine of ten, but about one magnetic run in fifty ended in another state."}, "notes": ["The moments are spins alone, and a site's is that within a sphere whose radius is about 0.4 of its atom's shortest bond.", "r²SCAN puts the magnetic metals Cr, Fe and Co too low in energy beside many of their compounds, so one that has been made can seem unstable, most of all where that element is among its competing phases.", "Plain r²SCAN's moments in the antiferromagnetic metals that we tested were about right where the measured ones are large, but 1 to 2 μB too high where those are about 2 μB or less. Plain r²SCAN also gives moments, small or large, to many metals that have no magnetic order."], "caution": "Some of these results are doubtful; see the notes after them.", "values": {"magnetic_order": "antiferromagnetic", "kind_of_order_is_decided_in_this_method": true, "net_moment_μB_per_formula_unit": 0.0, "site_moments_μB": {"Fe": [1.56, -1.56]}, "list_of_orders": [{"order": "the ground state's order (spins opposed in all of the Fe–Fe pairs at 4.20 Å, none at 4.22 Å, all at 6.41 Å and none at 6.52 Å)", "energy_meV_per_magnetic_atom": -17.6}, {"order": "spins opposed in all of the Fe–Fe pairs at 4.20 Å, none at 4.22 Å, all at 6.41 Å and all at 6.52 Å", "energy_meV_per_magnetic_atom": -13.0}, {"order": "spins opposed in all of the Fe–Fe pairs at 4.20 Å, none at 4.22 Å, none at 6.41 Å and none at 6.52 Å", "energy_meV_per_magnetic_atom": -6.3}, {"order": "spins opposed in all of the Fe–Fe pairs at 4.20 Å, all at 4.22 Å, none at 6.41 Å and half at 6.52 Å", "energy_meV_per_magnetic_atom": -1.5}, {"order": "parallel spins", "energy_meV_per_magnetic_atom": 0}]}, "structure": {"cell": {"a": 4.212, "b": 25.172, "c": 4.199}, "sites": [["Y", "2a", 0, 0, 0], ["Y", "4j", 0, 0.3155, 0.5], ["Fe", "4i", 0, 0.1276, 0], ["Ge", "2c", 0.5, 0, 0.5], ["Ge", "4i", 0, 0.2195, 0], ["Ge", "4i", 0, 0.4102, 0], ["Ge", "4j", 0, 0.0893, 0.5]], "relaxed_in": "r²SCAN", "starting_structure": "a calculated one from the Alexandria database"}, "ground_state": {"method": "r²SCAN", "program": "dft", "energy_above_hull_meV_per_atom": 60}, "notes_on_the_results": {"notes": ["By their coarse meshes of k-points, the list's energies can be several meV off.", "Spins are opposed in half of the Fe–Fe pairs at 4.21 Å and in all at 5.95 Å.", "This is the lowest state found from 18 collinear starts. The list's distances and energies, per Fe, are from rougher runs with fewer k-points, on the structure relaxed from parallel spins. With the two compared states relaxed and with the full k-points, this state lies 18.0 meV per Fe below parallel spins. The list leaves out further states, from −0.1 up."]}}